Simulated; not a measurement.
{"formula": "RhSb3", "space_group": "Im-3", "property": "shifts of the vibrations at Γ with pressure", "method": {"name": "harmonic modes at Γ, from force constants by perturbation theory in r²SCAN, in cells with 2% less and more volume, with the shape and atoms relaxed", "program": "The DFT code, with our own scripts for the modes and their slopes", "known_error": "In our only test on a metal, Sb, the slope was nearly twice the measured one, while in 14 insulators without moments, half of 62 measured slopes, all under 10 cm⁻¹ per GPa, were met within 0.4."}, "notes": ["A Grüneisen parameter is −d ln ν/d ln V, and a slope is that times the frequency over the bulk modulus, both at zero pressure and 0 K.", "In our tests, two codes' Grüneisen parameters differed by up to 0.15 for lines above 170 cm⁻¹, and mostly by up to 0.4 for those from 90 to 150, and none under 90 was compared. For a line near 90 cm⁻¹ that pressure softens fast, they were −5.9 and −4.4.", "In our tests on 20 non-magnetic metals in r²SCAN, 1.5 times the k-points along each axis changed the highest line's Grüneisen parameter by 3% or less in 18, and by 10 and 14% in the other two.", "The k-points can move a metal's low modes far: in our tests a denser mesh raised one by half in one metal, and made a large imaginary one real in another.", "The values leave out spin–orbit coupling."], "caution": "Some of these results are doubtful; see the notes after them.", "values": {"highest_mode_slope_cm-1_per_GPa": 5.0, "highest_mode_gruneisen_parameter": 2.14, "least_gruneisen_parameter_of_modes_from_50_cm-1": 0.0, "modes": [{"frequency_cm-1": 81, "symmetry": "Tu", "allowed_in": "infrared", "gruneisen_parameter": 0.4, "slope_cm-1_per_GPa": 0.3, "kinetic_energy_and_motion": "Sb 97%"}, {"frequency_cm-1": 82, "symmetry": "Tg", "allowed_in": "Raman", "gruneisen_parameter": 0.0, "slope_cm-1_per_GPa": 0.0, "kinetic_energy_and_motion": "Sb 100%"}, {"frequency_cm-1": 105, "symmetry": "Au", "allowed_in": "neither Raman nor infrared", "gruneisen_parameter": 0.2, "slope_cm-1_per_GPa": 0.2, "kinetic_energy_and_motion": "Sb 62%, Rh 38%"}, {"frequency_cm-1": 113, "symmetry": "Tu", "allowed_in": "infrared", "gruneisen_parameter": 0.9, "slope_cm-1_per_GPa": 1.1, "kinetic_energy_and_motion": "Sb 82%, Rh 18%"}, {"frequency_cm-1": 115, "symmetry": "Tg", "allowed_in": "Raman", "gruneisen_parameter": 1.2, "slope_cm-1_per_GPa": 1.4, "kinetic_energy_and_motion": "Sb 100%"}, {"frequency_cm-1": 120, "symmetry": "Eu", "allowed_in": "neither Raman nor infrared", "gruneisen_parameter": 0.6, "slope_cm-1_per_GPa": 0.8, "kinetic_energy_and_motion": "Sb 59%, Rh 41%"}, {"frequency_cm-1": 142, "symmetry": "Eg", "allowed_in": "Raman", "gruneisen_parameter": 1.6, "slope_cm-1_per_GPa": 2.3, "kinetic_energy_and_motion": "Sb 100%"}, {"frequency_cm-1": 146, "symmetry": "Tu", "allowed_in": "infrared", "gruneisen_parameter": 1.6, "slope_cm-1_per_GPa": 2.4, "kinetic_energy_and_motion": "Sb 87%"}, {"frequency_cm-1": 154, "symmetry": "Ag", "allowed_in": "Raman", "gruneisen_parameter": 1.7, "slope_cm-1_per_GPa": 2.7, "kinetic_energy_and_motion": "Sb 100%"}, {"frequency_cm-1": 160, "symmetry": "Tg", "allowed_in": "Raman", "gruneisen_parameter": 1.9, "slope_cm-1_per_GPa": 3.0, "kinetic_energy_and_motion": "Sb 100%; stretches Rh–Sb"}, {"frequency_cm-1": 166, "symmetry": "Tu", "allowed_in": "infrared", "gruneisen_parameter": 1.5, "slope_cm-1_per_GPa": 2.6, "kinetic_energy_and_motion": "Sb 62%, Rh 38%"}, {"frequency_cm-1": 182, "symmetry": "Ag", "allowed_in": "Raman", "gruneisen_parameter": 1.7, "slope_cm-1_per_GPa": 3.2, "kinetic_energy_and_motion": "Sb 100%"}, {"frequency_cm-1": 187, "symmetry": "Eg", "allowed_in": "Raman", "gruneisen_parameter": 1.79, "slope_cm-1_per_GPa": 3.5, "kinetic_energy_and_motion": "Sb 100%"}, {"frequency_cm-1": 189, "symmetry": "Tg", "allowed_in": "Raman", "gruneisen_parameter": 1.7, "slope_cm-1_per_GPa": 3.3, "kinetic_energy_and_motion": "Sb 100%; stretches Rh–Sb"}, {"frequency_cm-1": 203, "symmetry": "Tu", "allowed_in": "infrared", "gruneisen_parameter": 1.85, "slope_cm-1_per_GPa": 3.9, "kinetic_energy_and_motion": "Rh 75%, Sb 25%; stretches Rh–Sb"}, {"frequency_cm-1": 214, "symmetry": "Tu", "allowed_in": "infrared", "gruneisen_parameter": 1.76, "slope_cm-1_per_GPa": 3.9, "kinetic_energy_and_motion": "Rh 60%, Sb 40%; stretches Rh–Sb"}, {"frequency_cm-1": 214, "symmetry": "Au", "allowed_in": "neither Raman nor infrared", "gruneisen_parameter": 2.01, "slope_cm-1_per_GPa": 4.4, "kinetic_energy_and_motion": "Rh 62%, Sb 38%; stretches Rh–Sb"}, {"frequency_cm-1": 225, "symmetry": "Eu", "allowed_in": "neither Raman nor infrared", "gruneisen_parameter": 2.21, "slope_cm-1_per_GPa": 5.1, "kinetic_energy_and_motion": "Rh 59%, Sb 41%; stretches Rh–Sb"}, {"frequency_cm-1": 227, "symmetry": "Tu", "allowed_in": "infrared", "gruneisen_parameter": 2.14, "slope_cm-1_per_GPa": 5.0, "kinetic_energy_and_motion": "Rh 70%, Sb 30%; stretches Rh–Sb"}], "bulk_modulus_GPa": 97}, "measured": ["Measured: bulk modulus 95 GPa (skutterudite, powder, 298 K, Birch fit below 10 GPa, B0' fixed at 6, high-pressure XRD).", "Measured: bulk modulus 95 GPa (skutterudite)."], "structure": {"cell": {"a": 9.311}, "sites": [["Rh", "8c", 0.25, 0.25, 0.25], ["Sb", "24g", 0, 0.1543, 0.3397]], "relaxed_in": "r²SCAN", "starting_structure": "a measured one from the Crystallography Open Database"}, "ground_state": {"method": "r²SCAN", "program": "dft", "energy_above_hull_meV_per_atom": 0, "magnetic_order": "none"}, "notes_on_the_results": {"notes": ["If it's really a metal, free electrons largely hide the infrared lines.", "A separate calculation of its harmonic spectrum, by frozen waves, found no imaginary mode at its own wavevectors.", "The remaining notes are on the crystal's structure and ground state.", "The ground state's bands, in r²SCAN, touch or overlap only slightly, and that functional can close a real gap."]}, "run_times": {"this_property": ["r²SCAN relaxation in a fixed cell, 3 runs (16 atoms, 6×6×6 k-mesh, 3 steps): 13 to 16 s each on 16 vCPUs (AMD EPYC), summing to 44 s.", "r²SCAN DFPT Γ-point phonons with their ground state, 3 runs (16 atoms, 6×6×6 k-mesh): 21 to 25 min each on 16 vCPUs (AMD EPYC), summing to 70 min.", "Together these used 19 vCPU-hours."]}}